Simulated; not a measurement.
{"formula": "AgGaSiS4", "space_group": "I-4", "property": "piezoelectric response", "method": {"name": "r²SCAN, from the Berry phases and stresses of strained cells, the Born charges and the vibrations at Γ, at 0 K", "program": "dft", "known_error": "In our tests of r²SCAN on three crystals like wurtzite, d₃₃ was 2 to 20% from the measured one, and a soft crystal's coefficients, or those whose electrons' and atoms' parts largely cancel, can be much further off."}, "notes": ["The coefficients are the independent ones of one domain, in Voigt's notation, with x along a and y in the plane of a and b. e is for a held strain, and d for a free crystal. Both change sign in the inverted crystal.", "The remaining notes are on the crystal's structure and ground state.", "r²SCAN puts Cu's and Ag's filled d levels too high, so such a compound's gap is typically 0.6 to 1.1 eV too narrow, and can close."], "structure": {"cell": {"a": 5.735, "c": 9.425}, "sites": [["Ag", "2a", 0, 0, 0], ["Ga", "2b", 0, 0, 0.5], ["Si", "2c", 0, 0.5, 0.25], ["S", "8g", 0.2093, 0.253, 0.3617]], "relaxed_in": "r²SCAN", "starting_structure": "a calculated one from the Alexandria database"}, "values": {"largest_longitudinal_e_C_per_m2": 0.24, "largest_longitudinal_d_pC_per_N": 4.7, "largest_shear_d_pC_per_N": 8.9, "size_of_hydrostatic_d_pC_per_N": 0.0, "largest_longitudinal_g_mV_m_per_N": 62.8, "largest_thickness_coupling_k2_percent": 1.0, "largest_shear_thickness_coupling_k2_percent": 2.7, "largest_clamped_film_e31f_C_per_m2": 0.29, "largest_harvesting_figure_GPa": 1.1, "e_C_per_m2": {"e14": -0.17, "e15": -0.16, "e31": 0.0, "e36": -0.2}, "d_pC_per_N": {"d14": -6.0, "d15": -5.9, "d31": -0.2, "d36": -8.9}, "elastic_constants_GPa": {"C11": 65.6, "C12": 23.5, "C13": 39.5, "C33": 61.5, "C44": 27.5, "C66": 22.8, "C16": -1.4}}, "ground_state": {"method": "r²SCAN", "program": "dft", "energy_above_hull_meV_per_atom": 0, "magnetic_order": "none"}, "notes_on_the_results": {"notes": ["The longitudinal e is largest in size along (x, y, z) = (0.71, 0.40, 0.58), at −0.24 C/m². Of that, +0.44 comes from the electrons with the atoms held, and −0.68 from the atoms' shifts.", "A plate's most nearly longitudinal thickness vibration has a coupling k² of up to 1.0%, with the plate's normal along (x, y, z) = (0.74, 0.40, 0.53). Along it, the static permittivity with the cell held is 8.2, and the stiffness against stretching is 77 GPa. A shear thickness vibration's k² is up to 2.7%, with the normal along (x, y, z) = (−0.39, 0.92, 0.00). Its motion is along (x, y, z) = (0.00, 0.00, 1.00), with an e of 0.23 C/m² in size and a stiffness at zero field of 27.5 GPa. The static permittivity along that normal is 8.1.", "In a film that its substrate holds in the plane, the transverse coefficient e₃₁,f, which is the charge on its faces for a stretch in the plane, is up to 0.29 C/m² in size, with the film's normal along (x, y, z) = (0.65, 0.55, 0.52). With that normal, e₃₁,f is +0.29 C/m² for a stretch along (x, y, z) = (0.74, −0.31, −0.60), against +0.09 for one across that. Of the +0.29, −0.38 comes from the electrons with the atoms held, and +0.67 from the atoms' shifts. The harvesting figure e₃₁,f²/ε is up to 1.1 GPa, with the normal along (x, y, z) = (0.65, 0.55, 0.52), where the film's relative permittivity is 8.2.", "In size, the largest longitudinal d is 4.7 pC/N, along (x, y, z) = (0.71, 0.41, 0.58). The largest voltage coefficient g of a plate with electrodes on its faces, which is d over the free crystal's permittivity, both along its normal, is 62.8 mV m/N, along (x, y, z) = (0.71, 0.41, 0.58). The largest shear coefficient of any cut is 8.9 pC/N in size, with the field along c, and the shear in the plane normal to the field. The crystal isn't polar, so an equal pressure on all sides gives no polarisation."]}, "run_times": {"this_property": ["r²SCAN DFPT Γ-point phonons, permittivity and Born charges with their ground state (7 atoms, 4×4×4 k-mesh, further k-points of its own for the field's response): 15 s on 16 vCPUs (AMD EPYC).", "r²SCAN single point with Berry-phase polarisation, 5 runs (7 atoms, 5×5×5 k-mesh): 10 to 18 s each on 4 vCPUs (AMD EPYC), summing to 70 s.", "Together these used 8.7 vCPU-minutes."]}}